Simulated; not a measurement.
{"formula": "TiF", "space_group": "R-3m", "property": "relaxed structure and formation energy", "method": {"name": "r²SCAN+U+rVV10 (U = 1.4 eV on Ti)", "program": "dft", "known_error": "On oxides and halides with a U in our tests, it missed measured formation enthalpies by 0.03 eV per atom and volumes by 2% on average; but in 131 F-rich crystals, r²SCAN+rVV10, mostly without a U, made every volume smaller than the measured one, by 6% on average. Its competing phases and elements may have used any of our builds. Put on one zero, their energies agreed within 0.13 meV per atom in nine of ten, but about one magnetic run in fifty ended in another state."}, "notes": ["A learned potential took the relaxation's first steps, and DFT finished it. No distortion of lower symmetry was looked for, except any that an order of spins or orbitals brings, so the crystal may be unstable against one.", "The hull is built from a list of measured and predicted phases of these elements, in the same method. Most of those were relaxed by a learned potential and then loosely by DFT, which in a few left the potential's cell as it was.", "The energies of the metals with a U, and of O₂, F₂ and Cl₂, each have a shift that is fitted to measured formation enthalpies.", "In our tests on fluorides of Cr and Co, the method favoured the metal's higher valence by about 0.2 eV per metal atom, which bears on the energy above the hull.", "The formation energy is relative to Ti's fitted energy and F₂'s fitted energy.", "r²SCAN+U+rVV10 can choose the wrong magnetic order, or give one to a crystal that really has none.", "A U can give moments to a compound with one d electron that really has none, as it does the metal SrVO₃, and VO₂, whose ions really pair."], "caution": "Some of these results are doubtful; see the notes after them.", "values": {"formation_energy_eV_per_atom": -2.252, "energy_above_hull_meV_per_atom": 289, "band_gap_eV": 0.0, "states_at_fermi_level_per_eV_per_atom": 0.14, "unenhanced_sommerfeld_coefficient_mJ_per_K2_per_mol_of_atoms": 0.33, "density_g_per_cm3": 4.14, "volume_Å3_per_atom": 13.4, "magnetic_order": "antiferromagnetic", "kind_of_order_is_decided_in_this_method": true, "net_moment_μB_per_formula_unit": 0.0, "dimensions_of_bonding": 2, "is_polar": false, "nearest_neighbours_Å": {"Ti–F": 2.11}, "neighbours": {"Ti": "3 F at 2.11 Å and 9 Ti (3 at 2.84 and 6 at 2.98 Å)", "F": "3 Ti at 2.11 Å"}, "lowest_mixture_of_other_formulas": [{"formula": "TiF2", "space_group": "Fm-3m", "share_of_atoms": 0.75, "formation_energy_eV_per_atom": -3.388, "structure_is_from": "the Materials Project"}, {"formula": "Ti", "share_of_atoms": 0.25}], "energy_above_that_mixture_meV_per_atom": 289}, "structure": {"cell": {"a": 2.978, "c": 20.942}, "sites": [["Ti", "6c", 0, 0, 0.2207], ["F", "6c", 0, 0, 0.3878]], "relaxed_in": "r²SCAN+U+rVV10 (U = 1.4 eV on Ti)", "before_relaxation": {"source": "a calculated one from the Alexandria database", "space_group": "R-3m", "cell": {"a": 2.981, "c": 22.319}, "sites": [["Ti", "6c", 0, 0, 0.2147], ["F", "6c", 0, 0, 0.3967]]}}, "notes_on_the_results": {"notes": ["The states at the Fermi level are averaged over about 0.1 eV. Its bands overlap so little that this average may be what gives it most of them, so they and the Sommerfeld coefficient are only rough.", "Through its 3 F, Ti shares corners with 6 Ti (Ti–F–Ti 90°).", "The strongest bonds, judged by their lengths, form layers, and the shortest contact between those is F–F at 2.86 Å.", "Another structure of this formula, one from Alexandria in space group C2/m, lies 5 meV per atom below the crystal, which counts as a tie, and has nearly the same volume.", "The lowest calculated mixture of competing phases rests on the fitted energy of Ti, with which that metal's compounds are usually off by 0.1 eV for each of its atoms, and seldom by over 0.3. Alloys and other metal-rich compounds of Ti are left out in r²SCAN+U+rVV10, and one of them might lower the mixture.", "Occupations of the d shells' natural orbitals, out of 1 for each spin, with U = 1.4 eV on Ti: Ti, majority 0.64, 0.45 × 2, 0.23 × 2 and minority 0.20 × 2, 0.12 × 2, 0.10.", "The electrons with a U may settle in several states, and this is the lowest that a search found in this cell.", "Any gap is under 0.05 eV, as the valence and conduction bands touch or nearly do.", "The crystal comes out as a metal with its U, which suits insulators: a U favours moments, and an order of charges or orbitals that would open a gap can be missed."]}, "run_times": {"relaxation_and_ground_state": ["The learned potential PET-MAD, first guess at the structure, which DFT may not use (4 atoms): 13 s on 4 vCPUs (AMD EPYC).", "r²SCAN+U+rVV10 single point, 18 runs: from 5 s (4 atoms, 400 k-points, light settings) to 14 s (4 atoms, 100 k-points, spin-polarised, light settings) on 4 vCPUs (AMD EPYC), summing to 2.7 min.", "r²SCAN+U+rVV10 relaxation, 2 runs (4 atoms, 784 k-points, 8 steps): 13 s each on 4 vCPUs (AMD EPYC).", "r²SCAN+U+rVV10 relaxation, 5 runs: from 13 s (8 atoms, 400 k-points, spin-polarised, 8 steps) to 23 s (8 atoms, 2,700 k-points, spin-polarised, 2 steps) on 16 vCPUs (AMD EPYC), summing to 81 s.", "r²SCAN+U+rVV10 search for the lowest filling of the orbitals (4 atoms, 50 k-points, spin-polarised, light settings): 40 s on 4 vCPUs (AMD EPYC).", "r²SCAN+U+rVV10 single point with band energies, 3 runs (4 atoms, 5,400 k-points, spin-polarised): from 15 s (bands at 22 k-points) to 26 s (bands at 1,362 k-points) on 16 vCPUs (AMD EPYC), summing to 61 s.", "Together these used 54 vCPU-minutes."]}}